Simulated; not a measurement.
{"formula": "NaSn2F5", "space_group": "P4_2/nbc", "property": "relaxed structure and formation energy", "method": {"name": "r²SCAN", "program": "dft", "known_error": "On oxides and halides in our tests, it missed measured formation enthalpies by 0.07 eV per atom and volumes by 1% on average. Its competing phases and elements may have used any of our builds. Put on one zero, their energies agreed within 0.13 meV per atom in nine of ten, but about one magnetic run in fifty ended in another state."}, "notes": ["A learned potential took the relaxation's first steps, and DFT finished it. No distortion of lower symmetry was looked for, except any that an order of spins or orbitals brings, so the crystal may be unstable against one.", "The values with spin–orbit coupling rest on a further run, with no atom moved. All the others leave it out.", "The hull is built from a list of measured and predicted phases of these elements, in the same method. Most of those were relaxed by a learned potential and then loosely by DFT, which in a few left the potential's cell as it was.", "A label such as Na1 counts that element's sites, in the structure's order.", "The formation energy is relative to bcc Na, grey Sn and F₂ molecules.", "Our list of phases has no other structure of this formula, so none was compared.", "The gap of a halide in r²SCAN is typically 25 to 35% too narrow, by our tests."], "structure": {"origin_choice": 2, "cell": {"a": 9.021, "c": 13.536}, "sites": [["Na", "4a", 0.25, 0.25, 0], ["Na", "4c", 0.25, 0.25, 0.25], ["Sn", "16k", 0.0698, 0.5855, 0.1181], ["F", "8j", 0.5589, 0.5589, 0.25], ["F", "16k", 0.0376, 0.1179, 0.9507], ["F", "16k", 0.0988, 0.1569, 0.3636]], "relaxed_in": "r²SCAN", "before_relaxation": {"source": "a measured one from the Crystallography Open Database", "space_group": "P4_2/nbc", "origin_choice": 2, "cell": {"a": 9.02, "c": 13.685}, "sites": [["Na", "4a", 0.25, 0.25, 0], ["Na", "4c", 0.25, 0.25, 0.25], ["Sn", "16k", 0.0698, 0.5845, 0.1192], ["F", "8j", 0.56, 0.56, 0.25], ["F", "16k", 0.0404, 0.1185, 0.9504], ["F", "16k", 0.0993, 0.1569, 0.3618]]}}, "values": {"formation_energy_eV_per_atom": -2.584, "energy_above_hull_meV_per_atom": 0, "cohesive_energy_eV_per_atom": 4.08, "band_gap_eV": 3.85, "gap_is_direct": true, "least_direct_gap_eV": 3.85, "density_g_per_cm3": 4.29, "volume_Å3_per_atom": 17.21, "magnetic_order": "none", "formation_energy_with_spin_orbit_eV_per_atom": -2.576, "band_gap_with_spin_orbit_eV": 3.83, "least_direct_gap_with_spin_orbit_eV": 3.83, "dimensions_of_bonding": 3, "is_polar": false, "nearest_neighbours_Å": {"Sn–F": 2.06, "Na–F": 2.22}, "neighbours": {"Na1": "8 F (4 at 2.35 and 4 at 2.44 Å) [NaF₈ square antiprism]", "Na2": "6 F (4 at 2.22 and 2 at 2.44 Å) [NaF₆ octahedron, angles 80 to 100°]", "Sn": "4 F (3 at 2.06 to 2.21 and 1 at 2.48 Å) [SnF₄, all to one side, with angles of 69 to 142°]", "F1": "2 Sn at 2.21 Å (135° apart) and 1 Na at 2.44 Å", "F2": "2 Sn at 2.08 and 2.48 Å and 1 Na at 2.35 Å", "F3": "1 Sn at 2.06 Å and 2 Na at 2.22 and 2.44 Å"}, "shortest_distances_of_other_pairs_Å": {"Na–Na": 3.38, "Na–Sn": 3.62, "Sn–Sn": 3.77}, "lowest_mixture_of_other_formulas": [{"formula": "Na4Sn3F10", "space_group": "C2/c", "share_of_atoms": 0.531, "formation_energy_eV_per_atom": -2.701, "structure_is_from": "the Materials Project"}, {"formula": "SnF2", "space_group": "Pbcn", "share_of_atoms": 0.469, "formation_energy_eV_per_atom": -2.406, "structure_is_from": "our own calculations"}], "energy_above_that_mixture_meV_per_atom": -21}, "measured": ["Measured at an unlisted temperature: a = 9.020 Å and c = 13.685 Å (McDonald et al., Acta Crystallographica 17, 1104, 1964; COD 2310441). The relaxed volume is 1.1% smaller. In the measured cell, the relaxed fractional coordinates put every atom within 0.03 Å of its measured place.", "Measured on NaSn2F5 (tetragonal): density 4.24 g/cm³ (293 K).", "Measured: volume 17.40 Å³/atom (diffraction)."], "notes_on_the_results": {"notes": ["Through its 8 F, Na1 shares edges with 2 Na and 4 Sn, and corners with 4 Sn. Through its 6 F, Na2 shares edges with 2 Na, and corners with 8 Sn. Through its 4 F, Sn shares edges with 1 Na and 1 Sn, and corners with 3 Na and 1 Sn (Sn–F–Sn 135°).", "The SnF₂ in the mixture lies 4 meV per atom below a measured form, which is in space group C2/c (COD 1523455).", "The relaxed crystal is itself among the listed phases, one from the Materials Project, and the Materials Project or the COD lists a sample in its space group.", "No moments survive from a start with parallel spins.", "The band gap is direct, at Γ."]}, "run_times": {"relaxation_and_ground_state": ["The learned potential PET-MAD, first guess at the structure, which DFT may not use (64 atoms): 11 s on 4 vCPUs (AMD EPYC).", "r²SCAN single point, 2 runs (64 atoms): 20 s (36 k-points) and 34 s (8 k-points, spin-polarised) on 16 vCPUs (Intel Xeon).", "r²SCAN single point (64 atoms, 8 k-points): 28 s on 4 vCPUs (Intel Xeon).", "r²SCAN relaxation (64 atoms, 8 k-points, 5 steps): 11 s on 16 vCPUs (AMD EPYC).", "r²SCAN single point with band energies, 2 runs (64 atoms, 8 k-points): 12 s (bands at 5 k-points) and 38 s (bands at 46 k-points) on 16 vCPUs (AMD EPYC).", "r²SCAN+SOC single point with band energies (64 atoms, 8 k-points, bands at 10 k-points): 1.7 min on 16 vCPUs (Intel Xeon).", "Together these used 61 vCPU-minutes."]}}